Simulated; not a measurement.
{"formula": "Ni12In3Sb", "space_group": "P4/mmm", "property": "relaxed structure and formation energy", "method": {"name": "r²SCAN", "program": "dft", "known_error": "On magnetic metals in our tests, it missed measured formation enthalpies by 0.08 eV per atom and volumes by 2% on average. Its competing phases and elements may have used any of our builds. Put on one zero, their energies agreed within 0.13 meV per atom in nine of ten, but about one magnetic run in fifty ended in another state."}, "notes": ["A learned potential took the relaxation's first steps, and DFT finished it. No distortion of lower symmetry was looked for, except any that an order of spins or orbitals brings, so the crystal may be unstable against one.", "The values with spin–orbit coupling rest on a further run, with no atom moved and the spins started along c. All the others leave it out.", "The hull is built from a list of measured and predicted phases of these elements, in the same method. Most of those were relaxed by a learned potential and then loosely by DFT, which in a few left the potential's cell as it was.", "In our tests the cohesive energies of 22 transition metals missed by 0.4 eV per atom on average, and a compound carries its elements' errors in proportion.", "The states at the Fermi level are averaged over about 0.1 eV.", "A label such as Ni1 counts that element's sites, in the structure's order.", "Our list of phases has no other structure of this formula, so none was compared."], "caution": "Some of these results are doubtful; see the notes after them.", "values": {"formation_energy_eV_per_atom": -0.064, "energy_above_hull_meV_per_atom": 57, "cohesive_energy_eV_per_atom": 4.16, "band_gap_eV": 0.0, "states_at_fermi_level_per_eV_per_atom": 0.65, "unenhanced_sommerfeld_coefficient_mJ_per_K2_per_mol_of_atoms": 1.54, "density_g_per_cm3": 9.64, "volume_Å3_per_atom": 12.61, "magnetic_order": "antiferromagnetic", "kind_of_order_is_decided_in_this_method": false, "net_moment_μB_per_formula_unit": 0.0, "formation_energy_with_spin_orbit_eV_per_atom": -0.065, "band_gap_with_spin_orbit_eV": 0.0, "states_at_fermi_level_with_spin_orbit_per_eV_per_atom": 0.66, "dimensions_of_bonding": 3, "is_polar": false, "nearest_neighbours_Å": {"Ni–Ni": 2.59, "Ni–Sb": 2.59, "Ni–In": 2.61}, "neighbours": {"Ni1, Ni3 and Ni4": "4 In at 2.61 Å and 8 Ni at 2.61 to 2.63 Å [cuboctahedron]", "Ni2": "8 Ni at 2.59 Å and 4 Sb at 2.61 Å [cuboctahedron]", "Ni5": "8 Ni (2 at 2.59 and 6 at 2.61 Å), 2 Sb at 2.59 Å and 2 In at 2.63 Å [cuboctahedron]", "In1 and In2": "12 Ni at 2.61 to 2.63 Å [cuboctahedron]", "Sb": "12 Ni (8 at 2.59 and 4 at 2.61 Å) [cuboctahedron]"}, "shortest_distances_of_other_pairs_Å": {"In–In": 3.69, "Sb–Sb": 3.69, "In–Sb": 3.7}, "lowest_mixture_of_other_formulas": [{"formula": "Ni", "share_of_atoms": 0.492}, {"formula": "Ni6In5Sb", "space_group": "P-6m2", "share_of_atoms": 0.422, "formation_energy_eV_per_atom": -0.24, "structure_is_from": "our own calculations"}, {"formula": "Ni12In3Sb7", "space_group": "P1", "share_of_atoms": 0.086, "formation_energy_eV_per_atom": -0.235, "structure_is_from": "our own calculations"}], "energy_above_that_mixture_meV_per_atom": 57}, "structure": {"cell": {"a": 3.692, "c": 14.795}, "sites": [["Ni", "1a", 0, 0, 0], ["Ni", "1b", 0, 0, 0.5], ["Ni", "2g", 0, 0, 0.2518], ["Ni", "4i", 0, 0.5, 0.1251], ["Ni", "4i", 0, 0.5, 0.3769], ["In", "1c", 0.5, 0.5, 0], ["In", "2h", 0.5, 0.5, 0.2499], ["Sb", "1d", 0.5, 0.5, 0.5]], "relaxed_in": "r²SCAN", "before_relaxation": {"source": "a guess, made by putting other elements into a known structure and scaling its cell", "space_group": "P4/mmm", "cell": {"a": 3.708, "c": 14.689}, "sites": [["Ni", "1a", 0, 0, 0], ["Ni", "1b", 0, 0, 0.5], ["Ni", "2g", 0, 0, 0.2455], ["Ni", "4i", 0, 0.5, 0.1222], ["Ni", "4i", 0, 0.5, 0.3674], ["In", "1c", 0.5, 0.5, 0], ["In", "2h", 0.5, 0.5, 0.2435], ["Sb", "1d", 0.5, 0.5, 0.5]]}}, "notes_on_the_results": {"notes": ["The formation energy is relative to ferromagnetic fcc Ni, tetragonal In and rhombohedral Sb.", "The magnetic order is undecided, since the lowest states are too close to rank with confidence. DFT often gives a metal weak moments that the real one lacks, so this one's may not be real."]}, "run_times": {"relaxation_and_ground_state": ["The learned potential PET-OMat, first guess at the structure, which DFT may not use (16 atoms): 13 s on 4 vCPUs (AMD EPYC).", "r²SCAN single point, 2 runs (16 atoms): 21 s (50 k-points, spin-polarised) and 21 s (256 k-points, light settings) on 4 vCPUs (Intel Xeon).", "r²SCAN single point, 35 runs (spin-polarised): from 12 s (16 atoms, 256 k-points, light settings) to 4.7 min (32 atoms, 648 k-points) on 16 vCPUs, summing to 37 min.", "r²SCAN relaxation (16 atoms, 196 k-points, spin-polarised, 5 steps): 22 s on 16 vCPUs (Intel Xeon).", "r²SCAN single point, 6 runs (32 atoms, 128 k-points, spin-polarised, light settings): 3.3 to 25 min each on 16 vCPUs (Intel Xeon), summing to 60 min.", "r²SCAN single point with band energies (32 atoms, 648 k-points, bands at 96 k-points, spin-polarised): 3.1 min on 16 vCPUs (Intel Xeon).", "r²SCAN single point with density of states (32 atoms, 64 k-points, 512-point k-mesh for the density of states, spin-polarised): 73 s on 16 vCPUs (Intel Xeon).", "r²SCAN+SOC single point with density of states (32 atoms, 64 k-points, 512-point k-mesh for the density of states): 7.4 min on 16 vCPUs (Intel Xeon).", "Together these used 29 vCPU-hours."]}}